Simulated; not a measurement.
{"formula": "Cr2TiO4", "space_group": "I4_1/amd", "property": "magnetic ground state among collinear orders", "method": {"name": "r²SCAN+U (U = 1 eV on Cr and 1.4 eV on Ti)", "program": "dft", "known_error": "On oxides and halides with a U in our tests, it told rightly whether a magnet has a net moment or is an antiferromagnet in 158 of 184, missed measured ordered moments by 0.3 μB on average, and gave an order to 10 of 11 that really have none. Its competing phases and elements may have used any of our builds. Put on one zero, their energies agreed within 0.13 meV per atom in nine of ten, but about one magnetic run in fifty ended in another state."}, "notes": ["The moments are spins alone, and a site's is that within a sphere whose radius is about 0.4 of its atom's shortest bond.", "In our tests on oxides, the gap in r²SCAN with a U missed measured ones by 0.5 eV on average, and was about as often too wide as too narrow."], "caution": "Some of these results are doubtful; see the notes after them.", "values": {"magnetic_order": "antiferromagnetic", "kind_of_order_is_decided_in_this_method": true, "net_moment_μB_per_formula_unit": 0.0, "site_moments_μB": {"Cr": [2.98, -2.98]}, "list_of_orders": [{"order": "the ground state's order (spins opposed in all of the Cr–Cr pairs at 2.90 Å, half at 3.26 Å and none at 5.83 Å)", "energy_meV_per_magnetic_atom": -114}, {"order": "spins opposed in all of the Cr–Cr pairs at 2.90 Å, half at 3.26 Å and all at 5.83 Å", "energy_meV_per_magnetic_atom": -113}, {"order": "spins opposed in half of the Cr–Cr pairs at 2.90 Å, 3/4 at 3.26 Å and half at 5.83 Å", "energy_meV_per_magnetic_atom": -105}, {"order": "spins opposed in none of the Cr–Cr pairs at 2.90 Å, all at 3.26 Å and none at 5.83 Å", "energy_meV_per_magnetic_atom": -92}, {"order": "parallel spins", "energy_meV_per_magnetic_atom": 0}]}, "structure": {"origin_choice": 2, "cell": {"a": 5.754, "c": 10.396}, "sites": [["Cr", "8c", 0, 0, 0], ["Ti", "4b", 0, 0.25, 0.375], ["O", "16h", 0, 0.0107, 0.7263]], "relaxed_in": "r²SCAN+U (U = 1 eV on Cr and 1.4 eV on Ti)", "starting_structure": "a calculated one from the Open Quantum Materials Database"}, "ground_state": {"method": "r²SCAN+U", "program": "dft", "energy_above_hull_meV_per_atom": 113}, "notes_on_the_results": {"notes": ["By their coarse meshes of k-points, the list's energies can be several meV off.", "The lowest calculated mixture of competing phases rests on the fitted energy of Cr, with which that metal's compounds are usually off by 0.1 eV for each of its atoms, and seldom by over 0.3. Alloys and other metal-rich compounds of Cr are left out in r²SCAN+U, and one of them might lower the mixture.", "Spins are opposed in all of the Cr–Cr pairs at 2.88 Å and in half at 3.30 Å. The spins form (111) layers 0.9 Å apart, two up and two down.", "This is the lowest state found from 13 collinear starts. The list's distances and energies, per Cr, are from rougher runs with fewer k-points, on the structure relaxed from parallel spins. With the two compared states relaxed and with the full k-points, this state lies 120 meV per Cr below parallel spins. The list leaves out further states, from −80 up.", "In its magnetic order, a distortion shifts atoms by up to 0.02 Å, which is averaged out in the structure that is given.", "The electrons with a U may settle in several states, and this is the lowest that a search found in this cell."]}}